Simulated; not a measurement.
{"formula": "SrNi2Rh3", "space_group": "P6/mmm", "property": "surface energy and work function", "of": {"face": "(1 0 -1 1)", "terminations": ["SrRh2, with Ni at 1.00 Å beneath it as cut", "Ni, with Rh at 0.50 Å beneath it as cut"]}, "method": {"name": "r²SCAN on a slab", "program": "dft", "known_error": "In our r²SCAN tests on four faces of Fe and Ni, work functions were 0.25 to 1.0 eV too low, and Fe's mean surface energy matched measurement; other magnets' are untested."}, "notes": ["The slab was started in the crystal's magnetic order, and no other was tried at the face.", "The surface stress is rough: in our test on one face of a metal, it went from 0.8 to 1.9 N/m with the mesh and the thickness.", "The slab's two sides differ, so its energy and stress are their means, and any pair of numbers is in the order of the terminations.", "The slab is bare and stoichiometric. A learned potential (PET-OMat) chose its cut and starting positions, from which r²SCAN relaxed it, with its middle held. A reconstruction may have been missed, and no other thickness was tried."], "caution": "Some of these results are doubtful; see the notes after them.", "values": {"mean_surface_energy_J_per_m2": 1.82, "work_function_eV": [3.58, 4.16], "mean_tensile_surface_stress_averaged_over_directions_N_per_m": 1.4, "outer_atoms_move_out_from_slab_middle_A": [{"Rh": -0.09, "Sr": 0.05}, {"Ni": -0.02}]}, "structure": {"cell": {"a": 5.289, "c": 3.977}, "sites": [["Sr", "1a", 0, 0, 0], ["Ni", "2c", "1/3", "2/3", 0], ["Rh", "3g", 0.5, 0, 0.5]], "relaxed_in": "r²SCAN", "starting_structure": "a calculated one from the Alexandria database", "slab": {"atoms": 24, "thickness_A": 12.0, "surface_cell": {"a": 5.29, "b": 6.62, "gamma": 66.4}}}, "ground_state": {"method": "r²SCAN", "program": "dft", "energy_above_hull_meV_per_atom": 58, "magnetic_order": "antiferromagnetic", "kind_of_order_is_decided_in_this_method": false}, "notes_on_the_results": {"notes": ["Those differ slightly, which adds to the error of any difference between the runs, and can by itself fail a check.", "The cut breaks 18.7 Ni–Rh (2.51 Å), 18.7 Sr–Rh (3.31 Å), 9.4 Sr–Ni (3.05 Å), 6.2 Rh–Rh (2.64 Å) and 3.1 Ni–Ni (3.05 Å) bonds per nm², for the two new faces together.", "Another cut of this face gives 1.83 J/m², as the mean of its two sides.", "Another cut of this face gives 1.85 J/m².", "The remaining notes are on the crystal's structure and ground state.", "The magnetic order is undecided, since the lowest states are too close to rank with confidence. DFT often gives a metal weak moments that the real one lacks, so this one's may not be real."]}, "run_times": {"this_property": ["The learned potential PET-OMat, first guess at the structure, which DFT may not use (6 atoms): 8 s on 4 vCPUs (Intel Xeon).", "The learned potential PET-OMat, screening and relaxations of candidate slabs, 3 runs (at most 96 atoms): from 33 s (1 face) to 3.0 min (12 faces) on 16 vCPUs (Intel Xeon), summing to 4.4 min.", "r²SCAN relaxation in a fixed cell, with its SCF unconverged, 3 runs (spin-polarised, cell with vacuum): from 16 min (18 atoms, 70 k-points, 2 steps) to 77 min (36 atoms, 28 k-points) on 16 vCPUs (Intel Xeon), summing to 2.6 h.", "r²SCAN relaxation in a fixed cell (18 atoms, 70 k-points, spin-polarised, cell with vacuum, 6 steps): 79 min on 16 vCPUs (Intel Xeon).", "r²SCAN relaxation in a fixed cell, 2 runs (spin-polarised, cell with vacuum): 1.8 h (36 atoms, 28 k-points, 4 steps) and 4.5 h (48 atoms, 24 k-points, 7 steps) on 32 vCPUs (Intel Xeon).", "r²SCAN single point, 9 runs (spin-polarised): from 78 s (6 atoms, 2,662 k-points) to 17 min (48 atoms, 54 k-points, cell with vacuum) on 16 vCPUs (Intel Xeon), summing to 54 min.", "r²SCAN single point, 2 runs (6 atoms, spin-polarised): 1.7 min (2,057 k-points) and 7.5 min (2,310 k-points) on 4 vCPUs (Intel Xeon).", "r²SCAN relaxation in a fixed cell, 3 runs (spin-polarised, cell with vacuum): from 1.8 min (18 atoms, 49 k-points, 4 steps) to 20 min (48 atoms, 24 k-points, 8 steps) on 16 vCPUs (Intel Xeon), summing to 26 min.", "Together these used 289 vCPU-hours.", "These runs were for 6 cuts of its faces together."]}}